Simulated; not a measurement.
{"formula": "Co2PS3", "space_group": "P2_1", "property": "orbital make-up of the electronic states", "method": {"name": "r²SCAN, with Löwdin's projections of the states", "program": "our DFT code", "known_error": "In our tests on 61 crystals, our DFT code and VASP agreed within 0.05 eV on a centre and 1 point on a share nine times in ten, but another choice of orbitals often changes a share by 10 to 60% of itself, and typically moves a centre by 0.1 eV, or by 0.3 for an early metal's d and 0.7 for a metal's p."}, "notes": ["Our DFT code projects the states on free atoms' orbitals, made orthogonal by Löwdin's method, and our own script averages over energy, so counts and shares are approximate.", "A shell's centre is the mean energy of the middle 80% of its filled states, over all its element's atoms, and its marks are the means around their 10% and 90% points. Its count includes its share of the bonds, so a formally empty shell has one too.", "Energies are from the Fermi level, and states are counted down to −12 eV, or −17 for P 3p and S 3p. A shell may have gaps between its marks, so its centre is a mean and needn't be a level. Weight in a distant band can pull a mark far out, and the centre too.", "Densities of states are of both spins, and are converged to about 5%, except beside narrow peaks and in dips. Those at the Fermi level are averaged over about 0.1 eV, so beside a steep edge they take in its tail.", "The rest of the states lies in shells that aren't named, such as most elements' outer s, or in no orbital, as between the atoms. Most metals' empty p shells aren't projected on, so their neighbours' counts and shares take in part of that weight.", "The remaining notes are on the crystal's structure and ground state.", "Without a U, r²SCAN can turn an insulating sulfide or selenide with moments into a metal, as r²SCAN did GaV₄S₈ in our tests, though most such metals had no gap in HSE06 either.", "r²SCAN can give a metal moments that are too large, or that the real one lacks, and can choose the wrong order."], "structure": {"cell": {"a": 5.414, "b": 5.465, "c": 5.506, "beta": 90.76}, "sites": [["Co", "2a", 0.0005, 0, 0.2455], ["Co", "2a", 0.496, 0.5036, 0.2489], ["P", "2a", 0.1115, 0.6172, 0.1341], ["S", "2a", 0.1115, 0.8893, 0.6377], ["S", "2a", 0.383, 0.1143, 0.1395], ["S", "2a", 0.3847, 0.3915, 0.6419]], "relaxed_in": "r²SCAN", "starting_structure": "a calculated one from the Materials Project"}, "values": {"filled_shells": {"Co 3d": {"electrons_per_atom": 7.8, "centre_eV": -2.53, "lower_mark_eV": -5.1, "upper_mark_eV": -1.5}, "P 3p": {"electrons_per_atom": 3.4, "centre_eV": -4.58, "lower_mark_eV": -9.3, "upper_mark_eV": -2.0}, "S 3p": {"electrons_per_atom": 4.3, "centre_eV": -5.47, "lower_mark_eV": -8.7, "upper_mark_eV": -2.5}}, "states_at_the_fermi_level_per_eV_per_atom": 0.22, "mean_states_per_eV_per_atom_in_ranges_from_the_fermi_level": {"−1.5 to 0 eV": 0.19, "−0.3 to 0 eV": 0.22, "0 to 0.3 eV": 0.27, "0 to 1.5 eV": 0.51}, "shares_at_the_fermi_level_percent": {"Co 3d": 57, "S 3p": 26, "P 3p": 6, "the rest": 11}, "states_at_the_fermi_level_per_eV_per_atom_of_its_element": {"Co 3d": 0.38, "P 3p": 0.078, "S 3p": 0.11}}, "ground_state": {"method": "r²SCAN", "program": "our DFT code", "energy_above_hull_meV_per_atom": 36, "magnetic_order": "ferromagnetic"}, "notes_on_the_results": {"notes": ["Within 1.5 eV of the Fermi level the density of states, per eV and atom and averaged over about 0.1 eV, is highest (1.00) at the lower end of that range. Unaveraged, it is under 0.002, as in a gap or a very light band, from about −1.17 to −0.87 eV."]}, "run_times": {"this_property": ["Our DFT code, r²SCAN single point with density of states (12 atoms, 7×7×7 k-mesh, 12×12×12 k-mesh for the density of states, spin-polarised): 2.1 min on 16 vCPUs (AMD EPYC)."]}}